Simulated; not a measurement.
{"formula": "MgZnS2", "space_group": "Cm", "property": "large polarons", "method": {"name": "r²SCAN, by Fröhlich's model and Feynman's solution of it, from the band masses, the Born charges and the vibrations at Γ", "program": "dft", "known_error": "In our tests on six simple semiconductors and halides, the electrons' coupling lay within 20% of the value that follows from measurements in five (listed by Devreese, arXiv:cond-mat/0004497) and was half of it in CuCl (whose measured phonon we took from memory), and holes, edges of d or f bands and compounds of Pb, Bi or Po weren't tested."}, "notes": ["Masses are in electron masses, at the polar phonons' energy from each band edge, and α is the Fröhlich coupling. The model leaves out short-range forces, which can trap a carrier whatever its α.", "The remaining notes are on the crystal's structure and ground state.", "The gap in r²SCAN is typically 20 to 30% too narrow, by our tests."], "structure": {"cell": {"a": 14.416, "b": 3.909, "c": 6.788, "beta": 117.96}, "sites": [["Mg", "2a", 0, 0, 0], ["Mg", "2a", 0.2449, 0, 0.9081], ["Zn", "2a", 0.494, 0, 0.4919], ["Zn", "2a", 0.7488, 0, 0.4172], ["S", "2a", 0.0535, 0, 0.7088], ["S", "2a", 0.3083, 0, 0.3136], ["S", "2a", 0.5636, 0, 0.2397], ["S", "2a", 0.8093, 0, 0.8012]], "relaxed_in": "r²SCAN", "starting_structure": "a calculated one from the Alexandria database"}, "values": {"electron_frohlich_coupling": 0.745, "electron_polaron_binding_meV": 35, "electron_polaron_mass_m_e": 0.28, "hole_frohlich_coupling": 1.74, "hole_polaron_binding_meV": 83, "hole_polaron_mass_m_e": 2.2, "mean_longitudinal_polar_phonon_meV": 46}, "ground_state": {"method": "r²SCAN", "program": "dft", "energy_above_hull_meV_per_atom": 28, "magnetic_order": "none"}, "notes_on_the_results": {"notes": ["ε∞ is 4.52 and ε₀ is 7.46, and 1/ε∞ − 1/ε₀, as a mean over directions, is 0.0870. The longitudinal polar modes that screen most lie between 36 and 52 meV.", "Electrons, at Γ: the conductivity mass is 0.25, and α uses ⟨√m⟩² = 0.25. Summed over the polar modes, α is 0.75, and with a mean phonon of 46 meV the length √(ħ/2mω) is 18.2 Å. The polaron is bound by 34.9 meV, and its mass is 0.28.", "Holes, at Γ: the conductivity mass is 1.6, and α uses ⟨√m⟩² = 1.4, over 3 bands. Summed over the polar modes, α is 1.74, and with a mean phonon of 46 meV the length √(ħ/2mω) is 7.8 Å. The polaron is bound by 82.8 meV, and its mass is 2.2. The bands' mixing, which is left out, would make the polaron heavier. By direction and band, the masses run from about 0.26 to 2.9 or more, so one mass stands for them only roughly."]}, "run_times": {"this_property": ["r²SCAN DFPT Γ-point phonons, permittivity and Born charges with their ground state (8 atoms, 60 k-points, further k-points of its own for the field's response): 20 s on 16 vCPUs (AMD EPYC).", "r²SCAN single point with band energies (8 atoms, 60 k-points, bands at 105 k-points): 14 s on 4 vCPUs (Intel Xeon).", "Together these used 6.3 vCPU-minutes."]}}